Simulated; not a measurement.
{"formula": "Ta2V2Mo3", "space_group": "C2/m", "property": "optical response and colour of a metal", "method": {"name": "r²SCAN", "program": "dft", "known_error": "In our tests on 21 metals, its reflectance near 633 nm missed the measured one by 4 percentage points in the median, but by 19 to 28 in copper, TiN and AuAl₂, and in an earlier test by 38 in VN."}, "notes": ["The spectrum is that of independent particles, without local fields or spin–orbit coupling. The free electrons' damping isn't calculated, but taken as 0.1 eV. The transitions between bands are smeared by 0.1 eV, and their lifetimes, which would smooth peaks and dips, are left out.", "A reflectance is a flat surface's at normal incidence, and the colour is that of its mirror reflection in daylight. They and ε are means over polarisations. The film is free-standing and has that mean ε, and the sunlight is AM1.5G. The sphere is far smaller than the wavelength, and a value for a range is a mean over photon energy.", "The lowest plasmon is taken as the first energy at which ε₁ rises through zero with an ε₂ under 2, or under 5 if that zero is sharp. The strongest peak of energy loss can lie far higher. Over 8 eV ε₁ often grazes zero, so the plasmon can be many eV wide, and another zero could have counted. Its energy hasn't been tested against measurement."], "values": {"unscreened_plasma_energy_of_free_electrons_eV": 5.82, "least_unscreened_plasma_energy_over_polarisations_eV": 5.36, "polarisation_of_plasmon_and_onset": "in the direction in which the crystal conducts best", "lowest_plasmon_eV": 11.18, "interband_onset_eV": null, "reflectance_percent": {"450 nm": 58, "550 nm": 58, "633 nm": 59, "650 nm": 60}, "permittivity_at_633_nm": {"ε1": -2.2, "ε2": 26}, "interband_ε2": {"0.5 eV": 111, "0.75 eV": 65, "1 eV": 39, "1.25 eV": 32, "1.5 eV": 30, "2 eV": 26, "3 eV": 21, "5 eV": 16}, "plasmonic_quality_−ε1/ε2_at_633_nm": 0.08, "colour_CIELAB": {"L*": 81, "a*": 0, "b*": 0, "C*": 0}, "sunlight_absorbed_by_an_opaque_piece_percent": 34, "daylight_through_a_10_nm_film_percent": 16, "width_of_hyperbolic_range_eV": 0.0, "absorption_of_a_small_sphere_in_water_um2_per_um3": {"400 to 700 nm": 11, "700 to 1350 nm": 4.0}, "mean_interband_ε2_from_800_to_2500_nm": 49}, "structure": {"cell": {"a": 9.503, "b": 4.431, "c": 5.198, "beta": 95.03}, "sites": [["Ta", "4i", 0.429, 0, 0.7194], ["V", "4i", 0.1417, 0, 0.577], ["Mo", "2a", 0, 0, 0], ["Mo", "4i", 0.2808, 0, 0.1517]], "relaxed_in": "r²SCAN", "starting_structure": "a calculated one from the Alexandria database"}, "ground_state": {"method": "r²SCAN", "program": "dft", "energy_above_hull_meV_per_atom": 85, "magnetic_order": "none"}, "notes_on_the_results": {"notes": ["The free electrons' plasma energy is 5.82 eV (6.4 at 25° from c, 5.6 at 30° from a and 5.4 along b). The plasmon is given for light polarised in the direction in which the crystal conducts best. That polarisation's ε₁ first rises through zero at 2.18 eV, but with an ε₂ of 26 that is too damped to count as a plasmon. The lowest zero that is sharp, or has little loss, is the plasmon at 11.18 eV.", "For light polarised in the direction in which the crystal conducts best, the ε₂ of the transitions between bands is already over 1 at 0.3 eV, the lowest energy that is looked at, so no onset is given. A clear window, in which it stays under 1 just above the plasmon, is looked for only where the plasmon lies under 5 eV.", "The absorption of a small sphere of it in water has no strong, clear peak between 0.5 and 5 eV, but rises to 32 μm² per μm³ by 5 eV. The sphere's plasmon needs ε₁ near −3.5 and a small ε₂.", "From 3.32 eV to 3.98 eV, ε₁ is negative for one polarisation and positive for another, and that is the widest of several such stretches. But to count as hyperbolic it has to be larger in size than ε₂ in both, and no such range is 0.05 eV wide. Within that stretch it comes nearest at 3.68 eV, where ε is −1.9 + 20i at 22° from a and 1.5 + 19i along b."]}, "run_times": {"this_property": ["r²SCAN single point with independent-particle optics (7 atoms, 560 k-points, 280-point k-mesh for the optics, 118 bands, k·p interpolation between the k-points): 62 s on 4 vCPUs (AMD EPYC)."]}}